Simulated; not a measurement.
{"formula": "Ba2MgTeO6", "space_group": "Fm-3m", "property": "Seebeck coefficient against doping and temperature", "of": {"carriers": "electrons"}, "method": {"name": "Boltzmann equation at a constant relaxation time, on r²SCAN's bands with spin–orbit coupling", "program": "The DFT code and BoltzTraP2 26.3.1"}, "notes": ["BoltzTraP2 interpolated the bands from 66 k-points that symmetry leaves distinct, and misses further points near the edges by about 1 meV.", "Each mass is that of one parabolic band with as many electrons and the same conductivity or Seebeck coefficient.", "While one sign of carrier conducts, the coefficient depends on how the relaxation time changes with energy, and not on its length. The second set of values has scattering in proportion to the density of states, which in doped crystals missed measurements by more, nearly always falling short, and sometimes had the wrong sign.", "The highest power factor is sought among the dopings of 10¹⁷ to 10²¹ per cm³ that give the coefficient the carriers' own sign, and leave the Fermi level within 0.5 eV of the gap.", "Doping only moves the Fermi level in the static crystal's bands, which is crude at 10²¹ per cm³. Phonon drag and polarons are left out, and whether the crystal can be so doped or so heated isn't calculated.", "The remaining notes are on the crystal's structure and ground state.", "The gap in r²SCAN is typically 20 to 30% too narrow, by our tests."], "caution": "Some of these results are doubtful; see the notes after them.", "structure": {"cell": {"a": 8.138}, "sites": [["Ba", "8c", 0.25, 0.25, 0.25], ["Mg", "4a", 0, 0, 0], ["Te", "4b", 0.5, 0.5, 0.5], ["O", "24e", 0.2617, 0, 0]], "relaxed_in": "r²SCAN", "starting_structure": "a calculated one from the Materials Cloud three-dimensional crystals database, as copied in the data set Massive Atomic Diversity"}, "values": {"net_doping_per_cm3": [1e+18, 1e+19, 1e+20, 1e+21], "seebeck_coefficient_microvolt_per_K": {"300 K": [-367, -180, -53, null], "600 K": [-458, -264, -100, null], "900 K": [-512, -316, -139, null]}, "seebeck_coefficient_with_scattering_by_density_of_states_microvolt_per_K": {"300 K": [-317, -138, -31, null], "600 K": [-407, -216, -64, null], "900 K": [-459, -264, -94, null]}, "conductivity_over_relaxation_time_1e18_per_ohm_m_s": {"300 K": [0.074, 0.73, 6.7, null], "600 K": [0.071, 0.7, 6.6, null], "900 K": [0.068, 0.67, 6.4, null]}, "fermi_level_above_the_conduction_band_bottom_eV": {"300 K": [-0.04, 0.03, 0.2, null], "600 K": [-0.15, -0.02, 0.19, null], "900 K": [-0.27, -0.08, 0.16, null]}, "conductivity_mass_in_electron_masses": {"300 K": [0.38, 0.39, 0.42, null], "600 K": [0.4, 0.4, 0.43, null], "900 K": [0.42, 0.42, 0.44, null]}, "seebeck_mass_in_electron_masses": {"300 K": [0.37, 0.37, 0.39, null], "600 K": [0.38, 0.38, 0.39, null], "900 K": [0.38, 0.39, 0.39, null]}, "highest_power_factor_over_relaxation_time_1e10_W_per_m_K2_s": {"300 K": 2.5, "600 K": 6.9, "900 K": 12}, "doping_at_that_power_factor_per_cm3": {"300 K": 2e+19, "600 K": 6e+19, "900 K": 1e+20}, "seebeck_coefficient_at_that_power_factor_microvolt_per_K": {"300 K": -135, "600 K": -135, "900 K": -137}, "gap_of_these_bands_eV": 2.91}, "ground_state": {"method": "r²SCAN", "program": "dft", "energy_above_hull_meV_per_atom": 0, "magnetic_order": "none"}, "notes_on_the_results": {"notes": ["The bands have a gap of 2.91 eV, against a gap of 2.91 eV without spin–orbit coupling.", "Within 0.3 eV of their bottom, the conduction bands have minima at Γ (one valley).", "A null Seebeck coefficient at one doping is where the Fermi level would lie over 0.5 eV beyond the gap, which wasn't calculated."], "on_the_method": {"known_error": "In our only tests with gaps over 1 eV in r²SCAN, on three oxides and TiCoSb, whose gaps reach 2.2 eV, it fell short of all 14 measured coefficients, typically by a third."}}, "run_times": {"this_property": ["r²SCAN+SOC single point with band energies, 2 runs (10 atoms, 4×4×4 k-mesh): 11 s (bands at 10 k-points) and 15 s (bands at 20 k-points) on 4 vCPUs (AMD EPYC).", "r²SCAN+SOC single point with band energies (10 atoms, 4×4×4 k-mesh, bands at 64 k-points): 11 s on 16 vCPUs (AMD EPYC).", "BoltzTraP2, band interpolation and Boltzmann transport (10 atoms, 10 bands, 66 irreducible k-points): 7 s on 4 vCPUs (Intel Xeon).", "BoltzTraP2, band interpolation and search for valleys (10 atoms, 10 bands, 66 irreducible k-points): 2 s on 4 vCPUs (Intel Xeon).", "Together these used 5.3 vCPU-minutes."]}}